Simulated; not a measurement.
{"formula": "NbSeCl3", "space_group": "P2/c", "property": "point defect", "of": {"defect": "F on Cl's site", "site": ["Cl", "4g", 0.1563, 0.1793, 0.5446]}, "method": {"name": "HSE06 supercell at one k-point, with the atoms held where r²SCAN+rVV10 left them after a search in PBEsol, and corrected for its size", "program": "VASP 6.6.1, with our DFT code for the band gap and the permittivities, and pydefect 0.10.1 for the correction"}, "notes": ["Charges from +2 to −2 were calculated, in a supercell of 80 atoms whose images lie 13.4 Å apart. There, at one mean-value k-point, away from Γ, VASP relaxed 17 defect structures with PBEsol, and then, with r²SCAN+rVV10, the best at each charge that the defect held. A relaxation stops, often at its first step in the second functional, once it is predicted to gain under 4 meV more in the first or 8 meV in the second, and that gain is counted. One that runs out of steps may have up to 50 meV left. The size correction (after Kumagai and Oba) uses a static permittivity of 4.6 to 8.7 by axis. Of three sites it is on the one that is lowest at a charge of 0, by 0.02 and 0.10 eV in PBEsol. Its other charges were started only there, and on another site its levels may differ.", "VASP then ran HSE06 on one of the defect's structures and on the perfect cell, with the atoms held. Those are the states that were stable in r²SCAN or might become so, and the hybrid hasn't tested any other charge. The valence-band top is the perfect cell's highest level, moved by r²SCAN's step from its k-point to the true top, and the gap of 1.8 eV is HSE06's by our DFT code.", "An electron that might trap itself beside it wasn't sought. Only the nearest neighbours are listed, so longer bonds may be left out."], "caution": "The crystal's structure or ground state is in some doubt; see the notes after the results.", "values": {"host_band_gap_eV": 1.81, "stable_charges": [0], "transition_levels": []}, "structure": {"cell": {"a": 6.255, "b": 6.715, "c": 11.932, "beta": 98.67}, "sites": [["Nb", "4g", 0.0732, 0.145, 0.1459], ["Se", "4g", 0.1719, 0.429, 0.3016], ["Cl", "4g", 0.1563, 0.1793, 0.5446], ["Cl", "4g", 0.2508, 0.0507, 0.8046], ["Cl", "4g", 0.3612, 0.2905, 0.0673]], "relaxed_in": "r²SCAN+rVV10", "starting_structure": "a measured one from the Crystallography Open Database"}, "ground_state": {"method": "r²SCAN+rVV10", "program": "our DFT code", "energy_above_hull_meV_per_atom": 0, "magnetic_order": "none"}, "notes_on_the_results": {"notes": ["The defect is neutral at every Fermi level, with no level found in the gap. No positive state was found to be stable in the gap. No negative state was found to be stable in the gap.", "Counting from the valence-band top, the study from r²SCAN+rVV10's energies, in the same gap, has no level in the gap.", "At a charge of 0, it has 2 Nb at 2.13 to 2.20 Å, where Cl had 2 Nb at 2.51 to 2.58 Å, and lies 0.6 Å off the site.", "The remaining notes are on the crystal's structure and ground state.", "At its size, the gap in r²SCAN+rVV10 is typically 20 to 40% too narrow, by our tests, and can be under half the real one."], "on_the_method": {"known_error": "This sort of defect wasn't checked systematically, but donors' levels deeper than 0.1 eV were 0.3 eV from measured ones on average, and anion vacancies' 0.5 eV."}}, "run_times": {"this_property": ["Our DFT code, r²SCAN single point (20 atoms, 24 k-points): 12 s on 4 vCPUs (AMD EPYC).", "Our DFT code, r²SCAN single point (20 atoms, 90 k-points): 11 s on 16 vCPUs (AMD EPYC).", "Our DFT code, r²SCAN single point with band energies, 2 runs (20 atoms, 24 k-points): 15 s (bands at 33 k-points) and 19 s (bands at 76 k-points) on 16 vCPUs (AMD EPYC).", "Our DFT code, r²SCAN single point with band energies (20 atoms, 24 k-points, bands at 8 k-points): 16 s on 4 vCPUs (AMD EPYC).", "Our DFT code, HSE06 single point with band energies (20 atoms, 36 k-points, bands at 2 k-points): 4.6 min on 32 vCPUs (AMD EPYC).", "Our DFT code, r²SCAN single point with band energies (20 atoms, 50 k-points, bands at 4 k-points): 8 s on 16 vCPUs (AMD EPYC).", "Our DFT code, r²SCAN DFPT Γ-point phonons, permittivity and Born charges with their ground state (20 atoms, 48 k-points, further k-points of its own for the field's response): 2.5 min on 16 vCPUs (AMD EPYC).", "pydefect, finite-size charge corrections, 12 runs: 2 to 3 s each on 4 vCPUs (AMD EPYC), summing to 27 s.", "Its runs, timed or not, include those on the perfect crystal, and the semilocal search for the defect's structures."]}}